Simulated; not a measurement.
{"formula": "Ti4V9", "space_group": "R-3m", "property": "plasma frequency and Fermi velocity", "method": {"name": "r²SCAN", "program": "The DFT code and BoltzTraP2 26.3.1", "known_error": "In our tests on 28 metals, its plasma frequencies missed the measured ones by 13% in the median and were mostly too high, most of all in the magnets Fe and FeSn, at 1.7 and 2.6 times the measured."}, "notes": ["BoltzTraP2 interpolated the bands from 2317 irreducible k-points. The sums over the Fermi surface are at 300 K, without spin–orbit coupling. The plasma frequency is Drude's, unscreened. All electrons are taken to have one mean free path λ, which isn't calculated. Correlations that make electrons heavier are left out.", "These are the figures of the magnetic order that is given, and can change much with that order.", "The remaining notes are on the crystal's structure and ground state.", "r²SCAN can give a metal moments that are too large, or that the real one lacks, and can choose the wrong order."], "values": {"plasma_frequency_eV": 2.28, "rms_fermi_velocity_1e5_m_per_s": 1.35, "resistivity_times_mean_free_path_1e-16_ohm_m2": 14.4, "lowest_plasma_frequency_eV": 1.64, "highest_plasma_frequency_eV": 2.53, "resistivity_times_mean_free_path_along_best_axis_1e-16_ohm_m2": 12.2, "resistivity_times_mean_free_path_along_worst_axis_1e-16_ohm_m2": 22.5, "spin_polarisation_of_current_percent": -16}, "structure": {"cell": {"a": 4.875, "c": 28.147}, "sites": [["Ti", "6c", 0, 0, 0.1668], ["Ti", "6c", 0, 0, 0.3511], ["V", "3a", 0, 0, 0], ["V", "6c", 0, 0, 0.4568], ["V", "18h", 0.1654, 0.8346, 0.7427]], "relaxed_in": "r²SCAN", "starting_structure": "a calculated one from the Open Quantum Materials Database"}, "ground_state": {"method": "r²SCAN", "program": "dft", "energy_above_hull_meV_per_atom": 100, "magnetic_order": "ferrimagnetic"}, "notes_on_the_results": {"notes": ["The plasma frequency is 2.53 eV in the ab plane and 1.64 along c, with a root mean square of 2.28.", "The resistivity times λ is 12.2 × 10⁻¹⁶ Ω m² in the ab plane and 22.5 along c, with a harmonic mean of 14.4.", "The mean plasma frequency is 1.47 eV for the majority spin and 1.74 eV for the minority spin, which add in squares. In these sums the two spins have 0.59 and 1.04 states per eV and atom, with root-mean-square velocities of 1.45 and 1.28 × 10⁵ m/s. With one relaxation time, the current's spin polarisation is 16%, in favour of the minority spin."]}, "run_times": {"this_property": ["r²SCAN single point with band energies, 14 runs (13 atoms, 500 k-points, spin-polarised): from 52 s (bands at 50 k-points) to 92 s (bands at 464 k-points) on 16 vCPUs (Intel Xeon), summing to 18 min.", "BoltzTraP2, band interpolation and Boltzmann transport, 5 runs (13 atoms): from 6 s (27 bands, 50 irreducible k-points) to 42 s (28 bands, 2,317 irreducible k-points) on 4 vCPUs (Intel Xeon), summing to 75 s.", "Together these used 4.8 vCPU-hours."]}}